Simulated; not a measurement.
{"formula": "AgCu2PS4", "space_group": "Pmn2_1", "property": "point defect", "of": {"defect": "Nd on Ag's site"}, "method": {"name": "r²SCAN supercell at one k-point, searched from several starting structures in PBEsol, corrected for its size, and set against HSE06's band edges, with the 4f electrons of Nd held in the core, as many as Nd³⁺ has", "program": "VASP 6.6.1, with our DFT code for the band edges and the permittivity, and pydefect 0.10.1 for the correction", "known_error": "This sort of defect wasn't checked systematically, but donors' levels deeper than 0.1 eV were 0.4 eV from measured ones on average, and anion vacancies' 0.6 eV; any level at which the 4f shell of Nd gains or loses an electron is missing, and so is any charge that needs one; formation energies were 0.5 eV off for Schottky and Frenkel pairs, nearly all in halides, and a like calculation of neutral oxygen vacancies was 0.8 eV off."}, "notes": ["Charges from +2 to 0 were calculated, in a supercell of 64 atoms whose images lie 11.6 Å apart. There, at one mean-value k-point, away from Γ, VASP relaxed ten defect structures with PBEsol, and then, with r²SCAN, the best at each charge that the defect held. A relaxation stops, often at its first step in the second functional, once it is predicted to gain under 4 meV more in the first or 8 meV in the second, and that gain is counted. One that runs out of steps may have up to 50 meV left. The size correction (after Kumagai and Oba) uses a static permittivity of 9.3 to 9.8 by axis.", "The remaining notes are on the crystal's structure and ground state.", "r²SCAN puts Cu's and Ag's filled d levels too high, so such a compound's gap is typically 0.6 to 1.1 eV too narrow, and can close."], "caution": "Some of these results are doubtful; see the notes after them.", "values": {"host_band_gap_eV": 2.42, "stable_charges": [2, 0], "further_charges_may_be_stable": true, "transition_levels": [{"charges": "+2/0", "above_valence_band_eV": 1.16, "below_conduction_band_eV": 1.26}], "formation_energy_with_fermi_level_at_valence_band_top_eV": {"+2": 0.71, "+1": 1.88, "0": 3.04}, "formation_energy_with_fermi_level_in_mid_gap_eV": 3.04, "growth_for_these_energies": {"favours_the_defect": "most", "chemical_potentials_from_elements_at_0_K_eV": {"Nd": -5.38, "Ag": 0.0}, "in_equilibrium_with": ["elemental Ag", "solid Cu₃PS₄ from the Materials Project", "solid NdPS₄ from the Materials Project"]}, "capture_of_a_carrier": {"charge_before": 2, "captures": "electron", "zero_phonon_line_eV": 1.25, "relaxation_energy_eV": 0.36, "mean_phonon_energy_meV": 17, "huang_rhys_factor": 21.2, "classical_barrier_to_nonradiative_capture_eV": 0.55, "emission_peak_if_radiative_eV": 0.89, "emission_width_at_300_K_eV": 0.33}}, "structure": {"cell": {"a": 7.634, "b": 6.267, "c": 6.176}, "sites": [["Ag", "2a", 0, 0.1481, 0], ["Cu", "4b", 0.2486, 0.3189, 0.501], ["P", "2a", 0, 0.813, 0.5087], ["S", "2a", 0, 0.1344, 0.5936], ["S", "2a", 0, 0.7789, 0.1741], ["S", "4b", 0.2204, 0.6624, 0.6334]], "relaxed_in": "r²SCAN", "starting_structure": "a calculated one from the Materials Project"}, "ground_state": {"method": "r²SCAN", "program": "our DFT code", "energy_above_hull_meV_per_atom": 0, "magnetic_order": "none"}, "notes_on_the_results": {"notes": ["Aligned by the mean electrostatic potential, HSE06's valence-band top lies 0.68 eV below r²SCAN's, and its conduction-band bottom 0.20 eV above r²SCAN's, whose gap is 1.53 eV with the supercell's settings. Unless it is said below, a deep level stays put while those edges move, so its depth changes by that edge's shift.", "The level (+2/0) takes more than one electron at once, but there the charge +1 lies 0.01 eV higher, so near that a negative U isn't shown.", "At a charge of +2, it has 6 S at 2.74 to 3.34 Å and 2 Cu at 3.17 Å, where Ag had 4 S at 2.51 to 2.58 Å, and lies 1.0 Å off the site. At a charge of 0, it has 4 S at 2.62 to 2.80 Å, where Ag had 4 S at 2.51 to 2.58 Å, and lies 1.1 Å off the site, and one S atom has moved 1.1 Å towards the defect's site.", "At a charge of +2 the defect can capture an electron from the conduction-band bottom, which frees 1.25 eV. The atoms then move, by 3.9 amu^½ Å in mass-weighted distance, and give 0.36 eV to phonons, so the emission peaks at 0.89 eV. Of that relaxation, 0.06 eV is the correction for the cell's size, mostly for the ions' polarisation beyond it. The motion and its forces are only those within the cell. By the forces that set off that motion, the phonons' mean energy is 17 meV, and so the Huang–Rhys factor is 21. That makes the band 0.18 eV wide at half its height in the cold, and 0.33 eV at 300 K. The two states' parabolas cross 0.55 eV up, which is the classical barrier to capture without light. Any error in HSE06's gap passes into these energies. This capture is at the level (+2/+1), 1.17 eV above the valence-band top and 1.25 eV below the conduction-band bottom. That isn't among the levels above, since the state at a charge of +1 misses being stable by 0.01 eV where it comes nearest. In that state, with one unpaired electron and 49% of the atoms' spin on one S and one P, it has 5 S at 2.74 to 3.22 Å and 2 Cu at 3.23 Å, where Ag had 4 S at 2.51 to 2.58 Å, and lies 0.9 Å off the site, and one S atom has moved 0.8 Å towards the defect's site. Stiff modes rule the phonons' mean energy, so the Huang–Rhys factor is a lower bound. This isn't the light of a transition within Nd's own d or f shells, which wasn't calculated. In our tests in GaN, this method's emission peaks were 0.15 to 0.9 eV too low.", "The 4f electrons of Nd are held in the core, so any band edge, level or trapping that they would bring is left out. No run was made at a negative charge, since the search stops where PBEsol shows no level of the defect's own for more electrons, so such a state isn't ruled out.", "Only the nearest neighbours are listed, so longer bonds may be left out. HSE06 often makes so wide a gap too narrow, by a few tenths of an eV or, in the widest, by over 2 eV, so levels may lie further from one edge or both than is given, and one just inside the true gap may be missed. The edges' error also passes into the formation energies of charged states, and of those with a shallow or localised carrier."]}, "run_times": {"this_property": ["Our DFT code, r²SCAN single point (16 atoms, 36 k-points): 14 s on 4 vCPUs (AMD EPYC).", "Our DFT code, HSE06 single point with band energies (16 atoms, 36 k-points, bands at 4 k-points): 96 s on 16 vCPUs (AMD EPYC).", "Our DFT code, r²SCAN single point with band energies (16 atoms, 64 k-points, bands at 4 k-points): 18 s on 4 vCPUs (AMD EPYC).", "Our DFT code, r²SCAN DFPT Γ-point phonons, permittivity and Born charges with their ground state (16 atoms, 54 k-points, 54-point k-mesh for the density and further k-points of its own for the field's response): 81 s on 16 vCPUs (AMD EPYC).", "pydefect, finite-size charge corrections, 9 runs: 2 s each on 4 vCPUs (Intel Xeon), summing to 18 s.", "Its runs, timed or not, include those on the perfect crystal, and any on an element, but not those behind its hull of competing phases."]}}